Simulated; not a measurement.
{"formula": "MgCd2NpO6", "space_group": "P2_1/c", "property": "relaxed structure and formation energy", "method": {"name": "r²SCAN", "program": "dft", "known_error": "On compounds of Pa to Cm in our tests, with or without rVV10, it missed over 50 measured formation enthalpies by 0.07 to 0.08 eV per atom and 147 volumes by 2.2% on average."}, "notes": ["A learned potential took the relaxation's first steps, and DFT finished it. No distortion of lower symmetry was looked for, except any that an order of spins or orbitals brings, so the crystal may be unstable against one.", "The values with spin–orbit coupling rest on a further run, with no atom moved and the spins started along c. All the others leave it out. With Pa to Cm we haven't tested the coupling's effect on the formation energy against measurement, and it can differ much between functionals and between programs.", "The hull is built from a list of measured and predicted phases of these elements, in the same method. Most of those were relaxed by a learned potential and then loosely by DFT, which in a few left the potential's cell as it was.", "In our tests the cohesive energies of Th to Cm missed by up to 1 eV per atom.", "A label such as O1 counts that element's sites, in the structure's order.", "The formation energy is relative to hcp Mg, hcp Cd, α-Np and O₂ molecules.", "Our list of phases has no other structure of this formula, so none was compared.", "A partly filled 5f shell has several states in r²SCAN, and a calculation can end in one that is up to 0.1 eV per atom above the lowest, with another gap and another ranking of the magnetic orders.", "The moments on neptunium are the spins alone, without the orbital moment, which opposes the spin and is usually as large or larger. The real moments on neptunium, and their order, may be quite different, or they may vanish.", "Neptunium has no stable isotope, so this crystal is radioactive.", "With spin–orbit coupling a gap in r²SCAN is usually too narrow, so it needn't be nearer the real one than the gap without.", "r²SCAN can choose the wrong magnetic order, or give one to a crystal that really has none."], "caution": "Some of these results are doubtful; see the notes after them.", "structure": {"cell": {"a": 5.459, "b": 5.642, "c": 9.679, "beta": 124.32}, "sites": [["Mg", "2a", 0, 0, 0], ["Cd", "4e", 0.2603, 0.0497, 0.7498], ["Np", "2d", 0.5, 0, 0.5], ["O", "4e", 0.1386, 0.0532, 0.2503], ["O", "4e", 0.2501, 0.6923, 0.0579], ["O", "4e", 0.3758, 0.1961, 0.0619]], "relaxed_in": "r²SCAN", "before_relaxation": {"source": "a calculated one from the Alexandria database", "space_group": "P2_1/c", "cell": {"a": 5.528, "b": 5.704, "c": 9.789, "beta": 124.23}, "sites": [["Mg", "2a", 0, 0, 0], ["Cd", "4e", 0.2591, 0.0475, 0.75], ["Np", "2d", 0.5, 0, 0.5], ["O", "4e", 0.142, 0.052, 0.251], ["O", "4e", 0.2498, 0.692, 0.0563], ["O", "4e", 0.3751, 0.197, 0.0609]]}}, "values": {"formation_energy_eV_per_atom": -2.34, "energy_above_hull_meV_per_atom": 0, "cohesive_energy_eV_per_atom": 4.87, "band_gap_eV": 2.15, "gap_is_direct": true, "least_direct_gap_eV": 2.15, "density_g_per_cm3": 7.85, "volume_Å3_per_atom": 12.31, "magnetic_order": "ferromagnetic", "kind_of_order_is_decided_in_this_method": false, "net_moment_μB_per_formula_unit": 1.0, "formation_energy_with_spin_orbit_eV_per_atom": -2.369, "band_gap_with_spin_orbit_eV": 1.87, "dimensions_of_bonding": 3, "is_polar": false, "nearest_neighbours_Å": {"Np–O": 2.05, "Mg–O": 2.08, "Cd–O": 2.25}, "neighbours": {"Mg": "6 O (2 at 2.08, 2 at 2.10 and 2 at 2.11 Å) [MgO₆ octahedron, angles 86 to 94°]", "Cd": "8 O (4 at 2.25 to 2.34 and 4 at 2.66 to 2.84 Å) [1 more O at 3.33 Å]", "Np": "6 O (4 at 2.05 and 2 at 2.11 Å) [NpO₆ octahedron]", "O1": "1 Np at 2.11 Å, 1 Mg at 2.11 Å and 2 Cd at 2.25 and 2.34 Å", "O2": "1 Np at 2.05 Å, 1 Mg at 2.08 Å and 3 Cd (1 at 2.28, 1 at 2.67 and 1 at 2.81 Å)", "O3": "1 Np at 2.05 Å, 1 Mg at 2.10 Å and 3 Cd (1 at 2.26, 1 at 2.66 and 1 at 2.84 Å)"}, "shortest_distances_of_other_pairs_Å": {"Mg–Cd": 3.23, "Cd–Np": 3.23, "Cd–Cd": 3.85, "Mg–Np": 3.93}, "lowest_mixture_of_other_formulas": [{"formula": "Cd3NpO6", "space_group": "P2_1/c", "share_of_atoms": 0.5, "formation_energy_eV_per_atom": -1.993, "structure_is_by_analogy": true}, {"formula": "CdNpO4", "space_group": "Cmmm", "share_of_atoms": 0.3, "formation_energy_eV_per_atom": -2.478, "structure_is_by_analogy": true}, {"formula": "MgO", "space_group": "Fm-3m", "share_of_atoms": 0.2, "formation_energy_eV_per_atom": -2.973, "structure_is_from": "the Materials Project"}], "energy_above_that_mixture_meV_per_atom": -6}, "notes_on_the_results": {"notes": ["The lowest orders that were compared lie within 1 meV per magnetic atom of each other, so in this method the crystal would order only below about 10 K, if at all, unless other pairs of spins couple more strongly.", "Through its 6 O, Mg shares faces with 2 Cd, edges with 4 Cd, and corners with 2 Cd and 6 Np. Through its 8 O, Cd shares faces with 1 Mg and 1 Np, edges with 2 Mg, 4 Cd and 2 Np, and corners with 1 Mg, 6 Cd and 1 Np. Through its 6 O, Np shares faces with 2 Cd, edges with 4 Cd, and corners with 6 Mg and 2 Cd.", "The magnetic order is undecided, since the lowest states are too close to rank with confidence.", "The band gap is direct, at Γ. Both edges of the gap belong to the majority spin. The valence bands are as high at a point near k = (0, 0.32, 0), to within 0.01 eV. r²SCAN puts the filled 5f levels of neptunium too high and the empty ones too low, so the real gap may be much wider than r²SCAN's, as it was by 1.5 to 2 eV in our tests of three dioxides. Here k is in the reciprocal axes of the conventional cell."]}, "run_times": {"relaxation_and_ground_state": ["The learned potential PET-OMat, first guess at the structure, which DFT may not use (20 atoms): 11 s on 4 vCPUs (Intel Xeon).", "r²SCAN single point, 6 runs (20 atoms): from 21 s (24 k-points, light settings) to 62 s (24 k-points, spin-polarised, light settings) on 4 vCPUs (Intel Xeon), summing to 4.6 min.", "r²SCAN single point, 18 runs (spin-polarised): from 17 s (40 atoms, 12 k-points, light settings) to 1.8 min (40 atoms, 100 k-points) on 16 vCPUs, summing to 15 min.", "r²SCAN relaxation (20 atoms, 36 k-points, spin-polarised, 7 steps): 2.2 min on 16 vCPUs (Intel Xeon).", "r²SCAN single point with band energies, 3 runs (20 atoms, spin-polarised): from 15 s (24 k-points, bands at 18 k-points) to 1.8 min (200 k-points, bands at 93 k-points) on 16 vCPUs (Intel Xeon), summing to 2.9 min.", "r²SCAN+SOC single point with band energies, 2 runs (20 atoms, 24 k-points): 90 s (bands at 18 k-points) and 11 min (with a search for the band edges over many further k-points) on 16 vCPUs (Intel Xeon).", "Together these used 8.9 vCPU-hours."]}}